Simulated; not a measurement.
{"formula": "TlNpO2(CO3)", "space_group": "P6_3/mmc", "property": "orbital make-up of the electronic states", "method": {"name": "r²SCAN+U (U = 1 eV on Np), with Löwdin's projections of the states", "program": "dft", "known_error": "We haven't tested it with a U on an f shell, and without a U another choice of orbitals often changes a share by 10 to 60% of itself, and typically moves a centre by 0.1 eV, or by 0.3 for an early metal's d and 0.7 for a metal's p."}, "notes": ["The DFT code projects the states on free atoms' orbitals, made orthogonal by Löwdin's method, and our own script averages over energy, so counts and shares are approximate.", "A shell's centre is the mean energy of the middle 80% of its filled states, over all its element's atoms, and its marks are the means around their 10% and 90% points. Its count includes its share of the bonds, so a formally empty shell has one too.", "What a shell has below the lowest energy that is counted, as in the 2s bands of N, O and F, is left out, so its count can be short.", "Energies are from the valence-band top, and states are counted down to −12 eV, or −17 for Tl 6s. A shell may have gaps between its marks, so its centre is a mean and needn't be a level. Weight in a distant band can pull a mark far out, and the centre too.", "The U lowers the filled states of the shell that it acts on and raises the empty ones, so these figures depend on its size.", "In reality the 5f states of Np are much changed by spin–orbit coupling and by correlation, which are left out, so their figures are only a rough guide.", "The shares of the highest filled and the lowest empty state are means over any states that are degenerate with them. Those within 0.3 eV can differ, since a flatter band nearby can outweigh that state.", "Most metals' empty p shells aren't projected on, so their neighbours' counts and shares take in part of that weight.", "The d shell of Np is wide enough to take in part of the neighbours' states, so its weight in the filled states can be too high.", "These states are calculated without spin–orbit coupling, which would split Tl 6p.", "The remaining notes are on the crystal's structure and ground state.", "The ground state's moments on neptunium are the spins alone, without the orbital moments that spin–orbit coupling brings. The real moments on neptunium, and their order, may be quite different, or they may vanish.", "r²SCAN+U can choose the wrong magnetic order, or give one to a crystal that really has none."], "caution": "The crystal's structure or ground state is in some doubt; see the notes after the results.", "values": {"filled_shells": {"Tl 6s": {"electrons_per_atom": 1.9, "centre_eV": -3.43, "lower_mark_eV": -5.4, "upper_mark_eV": -1.8}, "Tl 6p": {"electrons_per_atom": 0.4, "centre_eV": -4.01, "lower_mark_eV": -8.2, "upper_mark_eV": -2.4}, "Np 6d": {"electrons_per_atom": 1.6, "centre_eV": -4.38, "lower_mark_eV": -7.7, "upper_mark_eV": -2.9}, "Np 5f": {"electrons_per_atom": 3.9, "centre_eV": -1.21, "lower_mark_eV": -3.3, "upper_mark_eV": -0.2}, "C 2p": {"electrons_per_atom": 1.4, "centre_eV": -7.4, "lower_mark_eV": -7.9, "upper_mark_eV": -6.5}, "O 2p": {"electrons_per_atom": 4.5, "centre_eV": -3.97, "lower_mark_eV": -7.9, "upper_mark_eV": -2.4}}, "shares_within_0.3_eV_of_the_valence_band_top_percent": {"Np 5f": 96, "O 2p": 3}, "shares_within_0.3_eV_of_the_conduction_band_bottom_percent": {"Np 5f": 98, "O 2p": 1}, "shares_of_the_highest_filled_state_percent": {"Np 5f": 89, "O 2p": 11}, "shares_of_the_lowest_empty_state_percent": {"Np 5f": 99}}, "structure": {"cell": {"a": 5.126, "c": 10.746}, "sites": [["Tl", "2a", 0, 0, 0], ["Np", "2c", "1/3", "2/3", 0.25], ["C", "2d", "1/3", "2/3", 0.75], ["O", "4f", "1/3", "2/3", 0.0806], ["O", "6h", 0.8113, 0.6226, 0.25]], "relaxed_in": "r²SCAN+U (U = 1 eV on Np)", "starting_structure": "a guess, made by putting other elements into another crystal's structure, and relaxing or resizing it with learned potentials"}, "ground_state": {"method": "r²SCAN+U", "program": "dft", "energy_above_hull_meV_per_atom": 0, "magnetic_order": "antiferromagnetic", "kind_of_order_is_decided_in_this_method": false}, "notes_on_the_results": {"notes": ["The remaining notes are on the crystal's structure and ground state.", "The magnetic order is undecided, since the lowest states are too close to rank with confidence.", "An order of the f orbitals shifts atoms by up to 0.06 Å, which is averaged out in the structure that is given.", "The electrons with a U may settle in several states, and this is the lowest that a search found in this cell."]}, "run_times": {"this_property": ["r²SCAN+U single point with density of states (16 atoms, 108 k-points, 1,014-point k-mesh for the density of states, spin-polarised): 3.9 min on 16 vCPUs (Intel Xeon)."]}}